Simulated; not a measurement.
{"material": "Pm-3m BaNbO₃(100) on Cmcm NbB(010)", "family": "joints between two conductors", "design": {"substrate": "NbB", "film": "BaNbO3", "fit": 1}, "method": "One abrupt interface between two stoichiometric slabs in vacuum, at 0 K, with the film strained to the substrate. Indices are on the axes of each space group's standard setting. Each crystal was relaxed beforehand in r²SCAN+rVV10 in VASP. The learned potential PET-MAD ranked its faces and endings, and with D3 chose the arrangement, and but for magnetic metals and some other magnets set the film's thinning and inner displacements and each slab's far face, which DFT holds as they are. r²SCAN+rVV10 in our DFT code (PAW, 480 eV, dipole correction) relaxed up to 6 Å on each side of the interface, and the same atoms of each slab alone, for up to three pairs of endings. The values are those of the pair with the highest work of separation less the cost of its two cuts, which is the potential's less what the bare slabs gain in DFT.", "check_against_measurements": {"summary": "The works were compared with published values for 30 pairs. The 6 pairs of solid elements, whose values rest on estimated surface energies, were 0.27 J/m² off (root mean square), but the 24 of a metal on a carbide, nitride or boride, mostly measured as liquid drops and then raised by 28% (the median by which the solid metals' calculated surface energies exceed their liquids' measured surface tensions), were 1.3 J/m² too high on average, and their differences hardly beat predicting none (1.15 against 1.26 J/m²). The work functions of 41 faces, nearly all of elements, were 0.31 eV off, and 0.11 eV too low on average. Works between other compounds, and the distance, are unchecked. About a fifth of the library was added after this comparison: most of its magnets, ordered alloys and semimetals, every crystal of over 24 atoms, and those with Pr, Nd or a noble gas.", "properties": {"work of separation": {"bar": "missed, with an error in a change of 1.18 J/m², against a bar of 0.45 and 1.44 for predicting no change", "least_change_taken_as_resolved": "1.45 J/m²"}, "contact potential": {"bar": "missed, with an error in a change of 0.41 eV, against a bar of 0.30 and 0.82 for predicting no change", "least_change_taken_as_resolved": "0.45 eV"}}}, "warnings": ["BaNbO₃ is taken to have no magnetic order, and so has no spin here, whether or not r²SCAN would give it a moment.", "Nothing tests how far the two crystals would react in time, or whether this interface could be grown. Other faces, endings or oxygen contents can give very different values."], "caution": "Some of these results are doubtful; see the notes after them.", "substrate": {"formula": "NbB", "space_group": "Cmcm", "lattice_lengths_A": [3.292, 8.725, 3.164], "face": "(010)", "cells_in_the_ending": 1, "outer_planes_before_relaxing": "Nb, B at 0.8 Å, B at 1.8 Å, Nb at 2.5 Å", "on_the_relaxed_bare_face": "each element's outermost atom lies at a depth of 0.0 Å for Nb and 0.8 Å for B", "bare_work_function_eV": 4.13}, "film": {"formula": "BaNbO3", "space_group": "Pm-3m", "lattice_lengths_A": [4.087, 4.087, 4.087], "face": "(100)", "cells_in_the_ending": 1, "outer_planes_before_relaxing": "NbO₂, BaO at 2.0 Å", "on_the_relaxed_bare_face": "each element's outermost atom lies at a depth of 0.0 Å for O, 0.1 Å for Nb and 2.0 Å for Ba", "note": "The lattice lengths are the unstrained crystal's, and the bare levels the strained film's.", "bare_work_function_eV": 2.41}, "fit": "5 cells of BaNbO₃(100) on 8 of NbB(010), with [02-1] along [101], in 83.3 Å² and 171 atoms; the film is strained by +1.9% and −2.1% in the plane and +0.3% along its normal", "values": {"work_of_separation_J_per_m2": 2.94, "shortest_distance_across_A": 2.09, "contact_potential_eV": -1.72}, "standard_errors": {}, "definitions": {"work_of_separation_J_per_m2": "The energy to part the interface into two relaxed slabs, with the film still strained.", "shortest_distance_across_A": "The shortest distance between an atom of the substrate and one of the film.", "contact_potential_eV": "The film's work function less the substrate's, on the bare faces that join."}, "search": ["the learned potential PET-MAD, with D3's dispersion, relaxed 32 placings of 2 pairs of endings, and has a work of separation of 2.92 J/m² for this one", "NbB ends, before relaxing and in one cell of its face, in Nb, B at 0.8 Å, B at 1.8 Å, Nb at 2.5 Å", "BaNbO₃ ends, before relaxing and in one cell of its face, in NbO₂, BaO at 2.0 Å"], "other_endings": [], "bonding": "shortest distance across 2.09 Å (O–Nb, the film's atom first); contacts within 1.17 times their covalent radii and 0.7 Å of both atoms' shortest: O–Nb 10.8 per nm² at 2.09–2.64 Å, Nb–B 2.4 per nm² at 2.55–2.90 Å, Nb–Nb 7.2 per nm² at 2.56–2.87 Å", "structure": {"cell_A": [[6.328, 6.584, 0.0], [-6.328, 6.584, 0.0], [0.0, 0.0, 38.4]], "symbols": "Nb B B Nb Nb B B Nb Nb B B Nb Nb B B Nb Nb B B Nb Nb B B Nb Nb B B Nb Nb B B Nb Nb B B Nb Nb B B Nb Nb B B Nb Nb B B Nb Nb B B Nb Nb B B Nb Nb B B Nb Nb B B Nb Nb B B Nb Nb B B Nb Nb B B Nb Nb B B Nb Nb B B Nb Nb B B Nb Nb B B Nb Nb B B Nb Ba O Nb O O Ba O Nb O O Ba O Nb O O Ba O Nb O O Ba O Nb O O Ba O Nb O O Ba O Nb O O Ba O Nb O O Ba O Nb O O Ba O Nb O O Ba O Nb O O Ba O Nb O O Ba O Nb O O Ba O Nb O O Ba O Nb O O", "substrate_atoms": 96, "positions_from_the_learned_potential_A": [[-2.38, 3.29, 7.41], [-0.79, 4.93, 8.15], [-2.37, 4.94, 9.13], [-0.79, 3.29, 9.89], [-2.37, 4.94, 11.71], [-0.79, 6.58, 12.46], [-2.37, 3.29, 13.49], [-0.78, 4.93, 14.23], [-2.37, 3.28, 16.09], [-0.77, 4.91, 16.8], [-2.34, 4.94, 17.78], [-0.64, 6.57, 18.46], [-2.38, 6.58, 7.41], [-0.79, 8.23, 8.15], [-2.37, 8.23, 9.13], [-0.79, 6.58, 9.89], [-2.37, 8.23, 11.71], [-0.79, 9.88, 12.46], [-2.37, 6.58, 13.49], [-0.79, 8.23, 14.22], [-2.37, 6.56, 16.03], [-0.79, 8.24, 16.75], [-2.37, 8.21, 17.72], [-0.85, 9.75, 18.62], [-5.54, 6.58, 7.41], [-3.96, 8.23, 8.15], [0.79, 1.64, 9.13], [-3.95, 6.58, 9.89], [0.79, 1.65, 11.71], [2.37, 3.29, 12.46], [-5.54, 6.58, 13.49], [-3.96, 8.22, 14.24], [-5.54, 6.58, 16.11], [-3.95, 8.22, 16.83], [0.81, 1.61, 17.92], [2.34, 3.31, 18.61], [0.79, 3.29, 7.41], [2.37, 4.93, 8.15], [0.79, 4.94, 9.13], [2.37, 3.29, 9.89], [0.79, 4.94, 11.71], [2.37, 6.58, 12.46], [0.79, 3.29, 13.49], [2.38, 4.94, 14.24], [0.79, 3.26, 16.07], [2.38, 4.95, 16.84], [0.82, 4.9, 17.73], [2.32, 6.65, 18.69], [0.79, 6.58, 7.41], [2.37, 8.23, 8.15], [0.79, 8.23, 9.13], [2.37, 6.58, 9.89], [0.79, 8.23, 11.71], [2.37, 9.88, 12.46], [0.79, 6.58, 13.49], [2.38, 8.23, 14.24], [0.81, 6.59, 16.03], [2.38, 8.26, 16.84], [0.8, 8.28, 17.72], [2.3, 9.93, 18.61], [0.79, 9.88, 7.41], [-3.96, 4.93, 8.15], [0.79, 11.52, 9.13], [2.37, 9.87, 9.89], [0.79, 11.52, 11.71], [-3.96, 6.58, 12.46], [0.79, 9.88, 13.49], [-3.95, 4.94, 14.24], [0.78, 9.91, 16.06], [-3.95, 4.95, 16.85], [0.75, 11.53, 17.88], [-3.81, 6.61, 18.62], [-2.38, 9.88, 7.41], [-0.79, 11.52, 8.15], [3.95, 4.94, 9.13], [-0.79, 9.87, 9.89], [3.96, 4.94, 11.71], [5.54, 6.58, 12.46], [-2.37, 9.88, 13.49], [-0.79, 11.53, 14.25], [-2.39, 9.89, 16.05], [-0.82, 11.52, 16.88], [3.92, 4.94, 17.83], [5.57, 6.54, 18.67], [3.95, 6.58, 7.41], [-0.79, 1.64, 8.15], [3.95, 8.23, 9.13], [5.54, 6.58, 9.89], [3.96, 8.23, 11.71], [-0.79, 3.29, 12.46], [3.96, 6.58, 13.49], [-0.79, 1.64, 14.25], [3.95, 6.6, 16.1], [-0.79, 1.63, 16.92], [3.95, 8.25, 17.9], [-0.78, 3.26, 18.64], [-3.9, 5.31, 30.91], [3.69, 9.26, 30.99], [3.69, 9.26, 28.97], [-2.0, 4.65, 28.98], [1.8, 9.92, 28.97], [-3.9, 5.31, 26.89], [3.69, 9.26, 26.92], [3.67, 9.24, 24.84], [-2.0, 4.65, 24.84], [1.8, 9.92, 24.93], [-3.92, 5.3, 22.92], [3.67, 9.13, 22.87], [3.72, 9.02, 20.64], [-2.06, 4.51, 21.13], [1.93, 9.97, 20.74], [-0.1, 4.0, 30.91], [1.16, 1.36, 30.99], [1.16, 1.36, 28.97], [1.8, 3.34, 28.98], [-0.74, 2.02, 28.97], [-0.11, 3.99, 26.89], [1.16, 1.36, 26.92], [1.18, 1.38, 24.84], [1.8, 3.33, 24.89], [-0.73, 2.04, 24.91], [-0.07, 3.94, 22.84], [1.13, 1.4, 22.85], [1.06, 1.48, 20.45], [2.06, 3.24, 20.73], [-0.61, 2.57, 20.68], [1.16, 7.95, 30.91], [2.43, 5.31, 30.99], [2.43, 5.31, 28.97], [3.06, 7.29, 28.98], [0.53, 5.97, 28.97], [1.16, 7.94, 26.89], [2.43, 5.31, 26.92], [2.41, 5.32, 24.85], [3.05, 7.28, 24.92], [0.52, 5.97, 24.91], [1.05, 7.96, 22.5], [2.26, 5.34, 22.85], [2.73, 5.13, 20.81], [3.09, 7.14, 20.79], [0.38, 6.3, 20.39], [4.96, 6.63, 30.91], [-0.1, 10.58, 30.99], [-0.1, 10.58, 28.97], [0.53, 12.55, 28.98], [4.33, 4.65, 28.97], [4.96, 6.63, 26.89], [-0.1, 10.58, 26.92], [-0.1, 10.57, 24.84], [0.53, 12.56, 24.91], [4.32, 4.65, 24.83], [4.96, 6.67, 22.93], [0.06, 10.6, 22.87], [0.17, 10.94, 20.64], [-0.11, 12.98, 20.69], [4.47, 4.72, 21.24], [-2.63, 9.26, 30.91], [-1.37, 6.62, 30.99], [-1.37, 6.63, 28.97], [-0.74, 8.6, 28.98], [-3.27, 7.29, 28.97], [-2.64, 9.26, 26.89], [-1.37, 6.63, 26.92], [-1.35, 6.64, 24.86], [-0.73, 8.61, 24.87], [-3.26, 7.29, 24.87], [-2.55, 9.19, 22.71], [-1.33, 6.73, 22.81], [-1.66, 6.26, 20.77], [-0.77, 9.07, 20.54], [-3.53, 6.99, 20.75]], "relaxed_positions_A": [[-2.38, 3.29, 7.41], [-0.79, 4.93, 8.15], [-2.37, 4.94, 9.13], [-0.79, 3.29, 9.89], [-2.37, 4.94, 11.71], [-0.79, 6.58, 12.46], [-2.37, 3.29, 13.49], [-0.79, 4.93, 14.23], [-2.37, 3.28, 16.1], [-0.78, 4.91, 16.82], [-2.34, 4.93, 17.81], [-0.64, 6.58, 18.5], [-2.38, 6.58, 7.41], [-0.79, 8.23, 8.15], [-2.37, 8.23, 9.13], [-0.79, 6.58, 9.89], [-2.37, 8.23, 11.71], [-0.79, 9.88, 12.46], [-2.37, 6.58, 13.49], [-0.79, 8.23, 14.22], [-2.36, 6.56, 16.04], [-0.79, 8.24, 16.77], [-2.38, 8.22, 17.73], [-0.85, 9.78, 18.62], [-5.54, 6.58, 7.41], [-3.96, 8.23, 8.15], [0.79, 1.64, 9.13], [-3.95, 6.58, 9.89], [0.79, 1.65, 11.71], [2.37, 3.29, 12.46], [-5.54, 6.58, 13.49], [-3.96, 8.23, 14.24], [-5.53, 6.58, 16.11], [-3.95, 8.22, 16.84], [0.8, 1.61, 17.96], [2.34, 3.3, 18.64], [0.79, 3.29, 7.41], [2.37, 4.93, 8.15], [0.79, 4.94, 9.13], [2.37, 3.29, 9.89], [0.79, 4.94, 11.71], [2.37, 6.58, 12.46], [0.79, 3.29, 13.49], [2.37, 4.94, 14.24], [0.78, 3.26, 16.09], [2.38, 4.95, 16.86], [0.81, 4.89, 17.77], [2.3, 6.63, 18.71], [0.79, 6.58, 7.41], [2.37, 8.23, 8.15], [0.79, 8.23, 9.13], [2.37, 6.58, 9.89], [0.79, 8.23, 11.71], [2.37, 9.88, 12.46], [0.79, 6.58, 13.49], [2.38, 8.23, 14.24], [0.8, 6.58, 16.05], [2.38, 8.26, 16.86], [0.81, 8.29, 17.75], [2.3, 9.92, 18.63], [0.79, 9.88, 7.41], [-3.96, 4.93, 8.15], [0.79, 11.52, 9.13], [2.37, 9.87, 9.89], [0.79, 11.52, 11.71], [-3.96, 6.58, 12.46], [0.79, 9.88, 13.49], [-3.96, 4.94, 14.24], [0.79, 9.9, 16.06], [-3.94, 4.96, 16.86], [0.77, 11.53, 17.88], [-3.78, 6.64, 18.64], [-2.38, 9.88, 7.41], [-0.79, 11.52, 8.15], [3.95, 4.94, 9.13], [-0.79, 9.87, 9.89], [3.96, 4.94, 11.71], [5.54, 6.58, 12.46], [-2.37, 9.88, 13.49], [-0.79, 11.53, 14.25], [-2.39, 9.89, 16.06], [-0.81, 11.52, 16.87], [3.93, 4.94, 17.85], [5.58, 6.49, 18.68], [3.95, 6.58, 7.41], [-0.79, 1.64, 8.15], [3.95, 8.23, 9.13], [5.54, 6.58, 9.89], [3.96, 8.23, 11.71], [-0.79, 3.29, 12.46], [3.96, 6.58, 13.49], [-0.79, 1.64, 14.26], [3.95, 6.59, 16.1], [-0.79, 1.61, 16.94], [3.96, 8.23, 17.92], [-0.8, 3.26, 18.65], [-3.92, 5.3, 30.95], [3.68, 9.25, 31.03], [3.68, 9.25, 29.02], [-2.02, 4.64, 29.03], [1.78, 9.91, 29.01], [-3.92, 5.3, 26.93], [3.68, 9.25, 26.97], [3.65, 9.23, 24.9], [-2.02, 4.64, 24.89], [1.78, 9.9, 24.99], [-3.94, 5.28, 22.99], [3.63, 9.12, 22.91], [3.71, 9.0, 20.71], [-2.08, 4.53, 21.24], [1.94, 10.05, 20.76], [-0.12, 3.99, 30.95], [1.14, 1.35, 31.03], [1.14, 1.35, 29.02], [1.78, 3.33, 29.03], [-0.75, 2.01, 29.01], [-0.12, 3.98, 26.93], [1.15, 1.35, 26.97], [1.16, 1.38, 24.89], [1.79, 3.33, 24.94], [-0.75, 2.03, 24.96], [-0.09, 3.96, 22.9], [1.11, 1.4, 22.89], [1.03, 1.48, 20.49], [2.03, 3.26, 20.76], [-0.64, 2.58, 20.74], [1.15, 7.94, 30.95], [2.41, 5.3, 31.03], [2.41, 5.3, 29.02], [3.04, 7.28, 29.03], [0.51, 5.96, 29.01], [1.14, 7.93, 26.93], [2.41, 5.3, 26.97], [2.39, 5.31, 24.91], [3.03, 7.27, 24.96], [0.5, 5.96, 24.96], [1.04, 7.94, 22.61], [2.24, 5.33, 22.88], [2.73, 5.13, 20.87], [3.0, 7.18, 20.83], [0.37, 6.31, 20.48], [4.94, 6.62, 30.95], [-0.12, 10.57, 31.03], [-0.12, 10.57, 29.02], [0.51, 12.54, 29.03], [4.31, 4.64, 29.01], [4.94, 6.62, 26.93], [-0.12, 10.57, 26.97], [-0.12, 10.55, 24.9], [0.51, 12.56, 24.95], [4.31, 4.64, 24.87], [4.97, 6.66, 23.02], [0.05, 10.54, 22.92], [0.14, 10.91, 20.69], [-0.09, 12.97, 20.75], [4.45, 4.72, 21.36], [-2.65, 9.26, 30.95], [-1.39, 6.61, 31.03], [-1.39, 6.62, 29.02], [-0.75, 8.59, 29.03], [-3.28, 7.28, 29.01], [-2.65, 9.25, 26.93], [-1.38, 6.62, 26.97], [-1.37, 6.63, 24.92], [-0.75, 8.6, 24.93], [-3.28, 7.29, 24.92], [-2.57, 9.17, 22.78], [-1.35, 6.71, 22.86], [-1.67, 6.26, 20.82], [-0.81, 9.09, 20.59], [-3.57, 6.96, 20.8]], "largest_force_eV_per_A": 0.044}, "notes_on_the_results": {"warnings": ["The crystals have begun to react or mix, and the values include that. These atoms have lost at least half of their shortest bonds to their own crystal, and are bonded to the other: 2 O of BaNbO₃ (from Nb to Nb)."]}, "run_times": ["structure search with the learned potential PET-MAD and D3 (171 atoms): 299 s on 16 vCPUs (AMD EPYC).", "r²SCAN+rVV10 relaxation of a slab in our DFT code, 2 runs (75 to 171 atoms): 272 to 2,445 s each on 16 vCPUs (AMD EPYC).", "r²SCAN+rVV10 single point of a slab in our DFT code, 2 runs (75 to 171 atoms): 204 to 1,263 s each on 16 vCPUs (AMD EPYC).", "r²SCAN+rVV10 relaxation of a slab in our DFT code (96 atoms): 89 s on 16 vCPUs (Intel Xeon).", "r²SCAN+rVV10 single point of a slab in our DFT code (96 atoms): 32 s on 16 vCPUs (AMD EPYC)."]}